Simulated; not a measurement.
{"formula": "Cs3SrV2F9", "space_group": "P-3m1", "property": "orbital make-up of the electronic states", "method": {"name": "r²SCAN+U (U = 1 eV on V), with Löwdin's projections of the states", "program": "our DFT code", "known_error": "In our tests on eleven compounds of Cr to Ni, VASP's U, which acts on other orbitals than our DFT code's, gave the d states 1 to 9 points more of the valence edge, in one made the lowest empty state another band's, and moved the d states' centre up by up to 0.4 eV and the anion's p down by up to 0.6 in the five where those were compared, while another choice of orbitals often changes a share by 10 to 60% of itself."}, "notes": ["Our DFT code projects the states on free atoms' orbitals, made orthogonal by Löwdin's method, and our own script averages over energy, so counts and shares are approximate.", "A shell's centre is the mean energy of the middle 80% of its filled states, over all its element's atoms, and its marks are the means around their 10% and 90% points. Its count includes its share of the bonds, so a formally empty shell has one too.", "What a shell has below the lowest energy that is counted, as in the 2s bands of N, O and F, is left out, so its count can be short.", "Energies are from the valence-band top, and states are counted down to −12 eV, or −17 for Cs 5p. A shell may have gaps between its marks, so its centre is a mean and needn't be a level. Weight in a distant band can pull a mark far out, and the centre too.", "The U lowers the filled states of the shell that it acts on and raises the empty ones, so these figures depend on its size.", "The shares of the highest filled and the lowest empty state are means over any states that are degenerate with them. Those within 0.3 eV can differ, since a flatter band nearby can outweigh that state.", "The empty d shell of Sr is projected on for the shares, and not for the counts.", "The empty d shell of Cs isn't projected on, so the other atoms' shares take in part of that weight.", "The d shell of Sr is wide enough to take in part of the neighbours' states, so its weight in the filled states can be too high.", "These states are calculated without spin–orbit coupling, which would split Cs 5p.", "The remaining notes are on the crystal's structure and ground state.", "In our tests on five chlorides and bromides, the gap in r²SCAN with a U was up to 1.5 eV too narrow. We have tested no fluoride, whose gap may be several eV too narrow.", "r²SCAN+U can choose the wrong magnetic order, or give one to a crystal that really has none."], "caution": "Some of these results are doubtful; see the notes after them.", "structure": {"cell": {"a": 6.248, "c": 7.684}, "sites": [["Cs", "1a", 0, 0, 0], ["Cs", "2d", "1/3", "2/3", 0.3258], ["Sr", "1b", 0, 0, 0.5], ["V", "2d", "1/3", "2/3", 0.846], ["F", "3e", 0.5, 0, 0], ["F", "6i", 0.1783, 0.8217, 0.6843]], "relaxed_in": "r²SCAN+U (U = 1 eV on V)", "starting_structure": "a calculated one from the Alexandria database"}, "values": {"filled_shells": {"Cs 5p": {"electrons_per_atom": 5.9, "centre_eV": -8.92, "lower_mark_eV": -9.2, "upper_mark_eV": -7.3}, "V 3d": {"electrons_per_atom": 3.4, "centre_eV": -0.68, "lower_mark_eV": -5.9, "upper_mark_eV": 0.0}, "F 2p": {"electrons_per_atom": 5.8, "centre_eV": -5.55, "lower_mark_eV": -6.6, "upper_mark_eV": -4.9}}, "shares_within_0.3_eV_of_the_valence_band_top_percent": {"V 3d": 91, "F 2p": 8, "the rest": 1}, "shares_within_0.3_eV_of_the_conduction_band_bottom_percent": {"F 2p": 1, "V 3d": 1, "the rest": 98}, "shares_of_the_highest_filled_state_percent": {"V 3d": 91, "F 2p": 8, "the rest": 1}, "shares_of_the_lowest_empty_state_percent": {"the rest": 100}}, "ground_state": {"method": "r²SCAN+U", "program": "our DFT code", "energy_above_hull_meV_per_atom": 11, "magnetic_order": "antiferromagnetic"}, "notes_on_the_results": {"notes": ["The highest energy at which Cs 5p holds most of the states is −8.45 eV, and the next band begins 1.25 eV above that.", "The rest of the states lies in shells that aren't named, such as most elements' outer s, or in no orbital, as between the atoms. At the conduction-band bottom it is so large that the named shells are a poor description. Most metals' empty p shells aren't projected on, so their neighbours' counts and shares take in part of that weight."]}, "run_times": {"this_property": ["Our DFT code, r²SCAN+U single point with density of states, 2 runs (15 atoms, 100 k-points, 800-point k-mesh for the density of states, spin-polarised): 93 to 96 s each on 16 vCPUs (Intel Xeon).", "Of these, the runs added for the analysis of the shells (methods run: r²SCAN+U) used 25 vCPU-minutes.", "Of these, the runs added for the analysis of the band edges (methods run: r²SCAN+U) used 26 vCPU-minutes.", "A calculation may also rest on runs that weren't added for it."]}}